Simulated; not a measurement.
{"formula": "Ba2CuMgNi2F14", "space_group": "P-1", "property": "electric field gradients and quadrupole couplings", "method": {"name": "r²SCAN+U (U = 3 eV on Cu and 2.4 eV on Ni)", "program": "our DFT code", "known_error": "In our tests on 74 crystals, none a known magnet or with a U, 83 quadrupole couplings lay typically 10% from the measured ones, but small ones can be far off, and in four salts with nearly degenerate d orbitals Fe's Mössbauer splittings were mostly 1.6 to 3 times too large."}, "notes": ["The gradients are for atoms at rest. Vzz is the tensor's principal value of largest size. A coupling is the size of eQVzz/h, for the isotope's tabulated quadrupole moment Q (Stone, IAEA, INDC(NDS)-0833, 2021). A site's number counts its element's sites in the structure's order.", "The gradients are those of the magnetic state, whose order, uneven filling of the orbitals or slight distortion can give a site a gradient or an asymmetry that the structure's symmetry forbids. Where it makes a site's atoms differ, the largest is given. An NQR line leaves out the hyperfine field of that order, which would split it.", "The remaining notes are on the crystal's structure and ground state.", "r²SCAN+U can choose the wrong magnetic order, or give one to a crystal that really has none."], "caution": "Some of these results are doubtful; see the notes after them.", "structure": {"cell": {"a": 5.256, "b": 7.165, "c": 14.353, "alpha": 87.1, "beta": 86.47, "gamma": 69.24}, "sites": [["Ba", "2i", 0.272, 0.398, 0.3843], ["Ba", "2i", 0.3585, 0.3829, 0.874], ["Cu", "1a", 0, 0, 0], ["Cu", "1b", 0, 0, 0.5], ["Mg", "2i", 0.0173, 0.0232, 0.7431], ["Ni", "2i", 0.3519, 0.2372, 0.1212], ["Ni", "2i", 0.3774, 0.2177, 0.6273], ["F", "2i", 0.0399, 0.2346, 0.2009], ["F", "2i", 0.0408, 0.1002, 0.3777], ["F", "2i", 0.0744, 0.223, 0.5442], ["F", "2i", 0.0738, 0.8906, 0.1225], ["F", "2i", 0.1005, 0.3021, 0.7299], ["F", "2i", 0.1832, 0.4851, 0.0765], ["F", "2i", 0.2298, 0.1508, 0.0162], ["F", "2i", 0.2942, 0.4892, 0.5825], ["F", "2i", 0.3301, 0.765, 0.9593], ["F", "2i", 0.3435, 0.7651, 0.2897], ["F", "2i", 0.3821, 0.9582, 0.6692], ["F", "2i", 0.3779, 0.8498, 0.4858], ["F", "2i", 0.4632, 0.0065, 0.8402], ["F", "2i", 0.4787, 0.349, 0.2139]], "relaxed_in": "r²SCAN+U (U = 3 eV on Cu and 2.4 eV on Ni)", "starting_structure": "a calculated one from the Alexandria database"}, "values": {"sites": {"Ba1": {"Vzz_1e21_V_per_m2": -3.0, "asymmetry": 0.7, "isotope": "137Ba", "quadrupole_coupling_size_MHz": 17.1, "highest_NQR_line_MHz": 9.23}, "Ba2": {"Vzz_1e21_V_per_m2": -5.35, "asymmetry": 0.78, "isotope": "137Ba", "quadrupole_coupling_size_MHz": 30.5, "highest_NQR_line_MHz": 16.7}, "Cu1": {"Vzz_1e21_V_per_m2": 11.3, "asymmetry": 0.47, "Vzz_axis": "towards a neighbouring F", "isotope": "63Cu", "quadrupole_coupling_size_MHz": 60.0, "highest_NQR_line_MHz": 31.1}, "Cu2": {"Vzz_1e21_V_per_m2": -2.56, "asymmetry": 0.41, "Vzz_axis": "towards a neighbouring F", "isotope": "63Cu", "quadrupole_coupling_size_MHz": 13.6, "highest_NQR_line_MHz": 7.01}, "Mg": {"Vzz_1e21_V_per_m2": -0.93, "asymmetry": 0.47, "isotope": "25Mg", "quadrupole_coupling_size_MHz": 4.47, "highest_NQR_line_MHz": 1.29}, "Ni1": {"Vzz_1e21_V_per_m2": 10.0, "asymmetry": 0.4, "isotope": "61Ni", "quadrupole_coupling_size_MHz": 39.2, "highest_NQR_line_MHz": 20.1}, "Ni2": {"Vzz_1e21_V_per_m2": -1.19, "asymmetry": 0.62, "isotope": "61Ni", "quadrupole_coupling_size_MHz": 4.66, "highest_NQR_line_MHz": 2.47}, "F1": {"Vzz_1e21_V_per_m2": 9.93, "asymmetry": 0.38}, "F2": {"Vzz_1e21_V_per_m2": 12.3, "asymmetry": 0.42}, "F3": {"Vzz_1e21_V_per_m2": 11.9, "asymmetry": 0.27}, "F4": {"Vzz_1e21_V_per_m2": 11.8, "asymmetry": 0.26}, "F5": {"Vzz_1e21_V_per_m2": 5.43, "asymmetry": 0.54}, "F6": {"Vzz_1e21_V_per_m2": 16.4, "asymmetry": 0.14}, "F7": {"Vzz_1e21_V_per_m2": 14.7, "asymmetry": 0.49}, "F8": {"Vzz_1e21_V_per_m2": 7.85, "asymmetry": 0.24}, "F9": {"Vzz_1e21_V_per_m2": 12.5, "asymmetry": 0.31}, "F10": {"Vzz_1e21_V_per_m2": 6.19, "asymmetry": 0.4}, "F11": {"Vzz_1e21_V_per_m2": 8.49, "asymmetry": 0.94}, "F12": {"Vzz_1e21_V_per_m2": 14.3, "asymmetry": 0.43}, "F13": {"Vzz_1e21_V_per_m2": 20.2, "asymmetry": 0.12}, "F14": {"Vzz_1e21_V_per_m2": 13.1, "asymmetry": 0.15}}}, "ground_state": {"method": "r²SCAN+U", "program": "our DFT code", "energy_above_hull_meV_per_atom": 37, "magnetic_order": "ferrimagnetic", "kind_of_order_is_decided_in_this_method": false}, "notes_on_the_results": {"notes": ["By Löwdin's projections, Cu1's d orbitals hold 8.92 electrons, and dxy + dx²−y² − (dxz + dyz)/2 − dz² is +0.34, with z along the axis of Vzz; Cu2's d orbitals hold 8.82 electrons, and dxy + dx²−y² − (dxz + dyz)/2 − dz² is −0.05, with z along the axis of Vzz. These counts move charge from anions to cations, so they compare only between sites with like neighbours, and to about 0.03 electron. A positive imbalance makes Vzz more positive, but uneven p orbitals, which aren't counted, often outweigh it.", "The gradient at Ni1 and Ni2 is less sure than the known error says. In our repeats of gradients over 0.3 × 10²¹ V/m² that passed our other checks, our DFT code's and VASP's sizes differed by over a quarter at 17 of 48 sites of Ni and 12 of 44 of Ir, against 4% of all others.", "At Ba1, Ba2, Mg, Ni1, Ni2, F1, F2, F3, F4, F5, F6, F7, F8, F9, F10, F11, F12, F13 and F14, a coarser mesh of k-points may change the gradient by up to a quarter, or by 0.04 × 10²¹ V/m² where it is small.", "Where the asymmetry is near 1, Vzz's sign and axis say little.", "The remaining notes are on the crystal's structure and ground state.", "The magnetic order is undecided, since the lowest states are too close to rank with confidence.", "The electrons with a U may settle in several states, and this is the lowest that a search found in this cell.", "The ground state's Fermi level lies about 0.3 eV below a gap of about 0.4 eV, with 1 hole between them for every 40 atoms.", "The crystal comes out as a metal with its U, which suits insulators: a U favours moments, and an order of charges or orbitals that would open a gap can be missed."]}, "run_times": {"this_property": ["Our DFT code, r²SCAN+U single point with electric field gradients, 2 runs (40 atoms, spin-polarised): 5.0 min (128 k-points) and 15 min (210 k-points) on 16 vCPUs (AMD EPYC).", "Our DFT code, r²SCAN+U single point (40 atoms, 192 k-points, spin-polarised): 19 min on 16 vCPUs (AMD EPYC).", "Together these used 10 vCPU-hours."]}}